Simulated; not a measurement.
{"formula": "Ag2PdF5", "space_group": "C2/c", "property": "electric field gradients and quadrupole couplings", "method": {"name": "r²SCAN", "program": "dft", "known_error": "In our tests on 74 crystals, none a known magnet or with a U, 83 quadrupole couplings lay typically 10% from the measured ones, but small ones can be far off, and in four salts with nearly degenerate d orbitals Fe's Mössbauer splittings were mostly 1.6 to 3 times too large."}, "notes": ["The gradients are for atoms at rest. Vzz is the tensor's principal value of largest size. A site's number counts its element's sites in the structure's order.", "The gradients are those of the magnetic state, whose order, uneven filling of the orbitals or slight distortion can give a site a gradient or an asymmetry that the structure's symmetry forbids. Where it makes a site's atoms differ, the largest is given.", "The remaining notes are on the crystal's structure and ground state.", "r²SCAN can choose the wrong magnetic order, or give one to a crystal that really has none."], "caution": "The crystal's structure or ground state is in some doubt; see the notes after the results.", "structure": {"cell": {"a": 10.949, "b": 5.51, "c": 8.239, "beta": 112.91}, "sites": [["Ag", "8f", 0.1464, 0.4764, 0.3236], ["Pd", "4a", 0, 0, 0], ["F", "4e", 0, 0.1034, 0.25], ["F", "8f", 0.1353, 0.2506, 0.041], ["F", "8f", 0.1431, 0.2419, 0.5992]], "relaxed_in": "r²SCAN", "starting_structure": "a calculated one from the Alexandria database"}, "values": {"sites": {"Ag": {"Vzz_1e21_V_per_m2": 5.52, "asymmetry": 0.21, "Vzz_axis": "at 87° to its shortest bond (to F)"}, "Pd": {"Vzz_1e21_V_per_m2": null}, "F1": {"Vzz_1e21_V_per_m2": 13.3, "asymmetry": 0.4}, "F2": {"Vzz_1e21_V_per_m2": 15.7, "asymmetry": 0.18}, "F3": {"Vzz_1e21_V_per_m2": 14.3, "asymmetry": 0.21}}}, "ground_state": {"method": "r²SCAN", "program": "dft", "energy_above_hull_meV_per_atom": 0, "magnetic_order": "antiferromagnetic"}, "notes_on_the_results": {"notes": ["In 10²¹ V/m², Vzz comes out as −14.3 (asymmetry 0.09) at Pd. That isn't given as a value, since it's what is left of large parts that cancel, on which our codes have disagreed.", "By Löwdin's projections, Ag's d orbitals hold 9.93 electrons, and dxy + dx²−y² − (dxz + dyz)/2 − dz² is +0.02, with z along the axis of Vzz. These counts move charge from anions to cations, so they compare only between sites with like neighbours, and to about 0.03 electron. A positive imbalance makes Vzz more positive, but uneven p orbitals, which aren't counted, often outweigh it.", "The remaining notes are on the crystal's structure and ground state.", "Without a U, the gap in r²SCAN of a compound with moments on an open d shell can be several times too narrow."]}, "run_times": {"this_property": ["r²SCAN single point with electric field gradients (16 atoms, 200 k-points, spin-polarised): 40 s on 16 vCPUs (AMD EPYC).", "r²SCAN single point (16 atoms, 200 k-points, spin-polarised): 65 s on 16 vCPUs (AMD EPYC).", "Together these used 28 vCPU-minutes."]}}